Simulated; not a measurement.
{"formula": "V2O5", "space_group": "Pnma", "property": "point defect", "of": {"defect": "Si on V's site", "site": ["V", "4c", 0.0703, 0.25, 0.1064]}, "method": {"name": "DD-RSH-CAM supercell at one k-point, with the atoms held where r²SCAN+rVV10 left them after a search in PBEsol, and corrected for its size", "program": "VASP 6.6.1, with our DFT code for the band gap and the permittivities, and pydefect 0.10.1 for the correction", "known_error": "Four deep acceptors' levels were 0.4 to 1.2 eV deeper than measured."}, "notes": ["Charges from +3 to −1 were calculated, in a supercell of 84 atoms whose images lie 9.8 Å apart. There, at one mean-value k-point, away from Γ, VASP relaxed 16 defect structures with PBEsol, and then, with r²SCAN+rVV10, the best at each charge that the defect held. A relaxation stops, often at its first step in the second functional, once it is predicted to gain under 4 meV more in the first or 8 meV in the second, and that gain is counted. One that runs out of steps may have up to 50 meV left. The size correction (after Kumagai and Oba) uses a static permittivity of 7 to 21 by axis. Of two sites it is on the one that is lowest at a charge of −1, by 1.10 eV in PBEsol. Its other charges were started only there, and on another site its levels may differ.", "This Si has no valence electron left to give once the defect's charge is −1, so at +3 the further holes are on the host's atoms, some of which may have formed a new bond. Only the nearest neighbours are listed, so longer bonds may be left out.", "The remaining notes are on the crystal's structure and ground state.", "In our tests on thirteen oxides of pentavalent V, the gap in r²SCAN was from 13% narrower than the measured one to 30% wider, and more often wider."], "caution": "Some of these results are doubtful; see the notes after them.", "structure": {"cell": {"a": 9.897, "b": 3.555, "c": 9.849}, "sites": [["V", "4c", 0.0703, 0.25, 0.1064], ["V", "4c", 0.374, 0.25, 0.0168], ["O", "4c", 0.0711, 0.25, 0.5372], ["O", "4c", 0.2441, 0.25, 0.1437], ["O", "4c", 0.2882, 0.25, 0.8826], ["O", "4c", 0.4359, 0.25, 0.544], ["O", "4c", 0.4955, 0.25, 0.2523]], "relaxed_in": "r²SCAN+rVV10", "starting_structure": "a calculated one from the Materials Project"}, "values": {"host_band_gap_eV": 4.93, "stable_charges": null, "transition_levels": [{"charges": "+3/+2", "above_valence_band_eV": 0.01, "below_conduction_band_eV": 4.92}, {"charges": "+2/0", "above_valence_band_eV": null, "below_conduction_band_eV": null}, {"charges": "0/-1", "above_valence_band_eV": 3.23, "below_conduction_band_eV": 1.7}]}, "ground_state": {"method": "r²SCAN+rVV10", "program": "our DFT code", "energy_above_hull_meV_per_atom": 26, "magnetic_order": "none"}, "notes_on_the_results": {"notes": ["VASP then ran DD-RSH-CAM on five of the defect's structures and on the perfect cell, with the atoms held. Those are the states that were stable in r²SCAN or might become so, and the hybrid hasn't tested any other charge. The valence-band top is the perfect cell's highest level, moved by r²SCAN's step from its k-point to the true top, and the gap of 4.9 eV is DD-RSH-CAM's by our DFT code. DD-RSH-CAM's share of exact exchange falls from 100% at short range to 21% at long range, which is the inverse of the crystal's electronic permittivity, and is half way between at 0.4 Å. Where a band edge is made of d levels whose shell isn't full, DD-RSH-CAM's gap can be far too wide: by 1 to 3 eV in the monoxides from MnO to NiO (Liu et al., 2020, J. Phys.: Condens. Matter 32, 015502). In our tests it is 0.7 eV too wide in TiO₂, whose shell is empty, and in LiCoO₂, whose cobalt has no moment, it is 6.5 eV where HSE06 gives 4.2.", "At a charge of +1 it was run only without spin, between two states that have spin. So a lower state there may have been missed, and the level that skips it isn't settled.", "As the Fermi level rises through the gap, the defect's charge seems to go from +3 to +2, then 0, then −1. (+3/+2) lies 0.01 eV above the valence-band top and 4.92 eV below the conduction-band bottom. (+2/0) isn't settled, and came out 2.32 eV above the valence-band top and 2.61 eV below the conduction-band bottom. It takes more than one electron at once (negative U), and there the charge +1 lies 0.40 eV higher. (0/−1) lies 3.23 eV above the valence-band top and 1.70 eV below the conduction-band bottom.", "Counting from the valence-band top, the study from r²SCAN+rVV10's energies, in HSE06's gap of 3.6 eV, has (+3/+2) at 0.27 eV; (+2/0) at 1.58 eV; (0/−1) at 1.88 eV. That puts (+3/+2) 3.29 eV, (+2/0) 1.98 eV and (0/−1) 1.68 eV below HSE06's conduction-band bottom.", "At a charge of −1, it has 5 O at 1.58 to 1.83 Å, where V had 4 O at 1.58 to 1.88 Å. At a charge of 0, with one unpaired electron and 82% of the atoms' spin on one O, it has 5 O at 1.65 to 1.77 Å, where V had 4 O at 1.58 to 1.88 Å. At a charge of +2, with one unpaired electron and 92% of the atoms' spin on two O, it has 6 O at 1.71 to 1.94 Å, where V had 4 O at 1.58 to 1.88 Å, and lies 0.4 Å off the site, and 2 O atoms have moved 1.5 to 1.8 Å off their sites. At a charge of +3, it has 6 O at 1.68 to 2.04 Å, where V had 4 O at 1.58 to 1.88 Å, and lies 0.4 Å off the site, and 2 O atoms have moved 1.5 to 1.8 Å off their sites.", "At a charge of +3, DD-RSH-CAM leaves a force of 4.4 eV/Å, net of any in the perfect cell, on an atom, so that state might gain up to some tenths of an eV by relaxing.", "That near the valence-band top, and at so high a charge, (+3/+2) may not lie in the gap at all, given the error of the correction for the cell's size.", "In the study in r²SCAN, the last hole at a charge of +3 is bound hardly more deeply, if at all, than one that traps itself in the perfect crystal, which gains 0.51 eV with its self-interaction avoided. So it may belong or pass to the host, and that charge may not be stable.", "The remaining notes are on the crystal's structure and ground state.", "The crystal lies 26 meV per atom above another structure of this formula, one from our own calculations in space group P4/n."]}, "run_times": {"this_property": ["Our DFT code, r²SCAN DFPT permittivity and Born charges with their ground state (28 atoms, 40 k-points, further k-points of its own for the field's response): 21 s on 16 vCPUs (AMD EPYC).", "Our DFT code, RPA@r²SCAN dielectric matrix at one q-point with its ground state (28 atoms, 3 k-points, 1,446 empty bands, 150 eV screening cutoff): 57 s on 16 vCPUs (AMD EPYC).", "Our DFT code, DD-RSH-CAM single point (28 atoms, 32 k-points): 3.2 min on 16 vCPUs (AMD EPYC).", "Our DFT code, DD-RSH-CAM's screened stand-in single point with band energies (28 atoms, 32 k-points, bands at 2 k-points): 4.1 min on 16 vCPUs (AMD EPYC).", "Our DFT code, r²SCAN single point (28 atoms, 32 k-points): 16 s on 4 vCPUs (AMD EPYC).", "Our DFT code, r²SCAN single point (28 atoms, 108 k-points): 9 s on 16 vCPUs (AMD EPYC).", "Our DFT code, r²SCAN single point with band energies, 3 runs (28 atoms, 32 k-points): from 8 s (bands at 30 k-points) to 13 s (bands at 67 k-points) on 16 vCPUs (AMD EPYC), summing to 29 s.", "Our DFT code, r²SCAN single point with band energies (28 atoms, 72 k-points, bands at 4 k-points): 19 s on 4 vCPUs (AMD EPYC).", "Our DFT code, HSE06 single point with band energies (28 atoms, 32 k-points, bands at 2 k-points): 3.0 min on 16 vCPUs (AMD EPYC).", "Our DFT code, r²SCAN DFPT Γ-point phonons, permittivity and Born charges with their ground state (28 atoms, 40 k-points, further k-points of its own for the field's response): 83 s on 16 vCPUs (AMD EPYC).", "pydefect, finite-size charge corrections, 21 runs: 2 to 3 s each on 4 vCPUs, summing to 51 s.", "Its runs, timed or not, include those on the perfect crystal, and the semilocal search for the defect's structures."]}}